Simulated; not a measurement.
{"formula": "BiCoFeO5", "space_group": "Pbam", "property": "magnetic ground state among collinear orders", "method": {"name": "r²SCAN+U (U = 2.3 eV on Co and 2.5 eV on Fe)", "program": "dft", "known_error": "On oxides and halides with a U in our tests, it told rightly whether a magnet has a net moment or is an antiferromagnet in 158 of 184, missed measured ordered moments by 0.3 μB on average, and gave an order to 10 of 11 that really have none. Its competing phases and elements may have used any of our builds. Put on one zero, their energies agreed within 0.13 meV per atom in nine of ten, but about one magnetic run in fifty ended in another state."}, "notes": ["The moments are spins alone, and a site's is that within a sphere whose radius is about 0.4 of its atom's shortest bond.", "A label such as O3 counts that element's sites, in the structure's order.", "The values with spin–orbit coupling rest on a further run, with no atom moved and the spins started along c. All the others leave it out."], "caution": "Some of these results are doubtful; see the notes after them.", "values": {"magnetic_order": "antiferromagnetic", "kind_of_order_is_decided_in_this_method": true, "net_moment_μB_per_formula_unit": 0.0, "site_moments_μB": {"Fe": [3.72, -3.72], "O3": [0.18, -0.18], "O4": [0.05, -0.05]}, "with_spin_orbit": {"sizes_of_spin_moments_μB": {"Fe": 3.72, "O": {"from": 0.0, "to": 0.18}}}, "without_it_on_the_same_k_points": {"sizes_of_spin_moments_μB": {"Fe": 3.72, "O": {"from": 0.0, "to": 0.18}}}, "list_of_orders": [{"order": "the ground state's order (spins opposed in all of the Fe–Fe pairs at 3.06 Å, none at 4.07 Å and all at 5.72 Å)", "energy_meV_per_magnetic_atom": -14.9}, {"order": "spins opposed in none of the Fe–Fe pairs at 3.06 Å, half at 4.07 Å and all at 5.72 Å", "energy_meV_per_magnetic_atom": -11.3}, {"order": "spins opposed in all of the Fe–Fe pairs at 3.06 Å, all at 4.07 Å and all at 5.72 Å", "energy_meV_per_magnetic_atom": -8.6}, {"order": "parallel spins", "energy_meV_per_magnetic_atom": 0}, {"order": "spins opposed in all of the Co–Co pairs at 2.85 Å, none of the Fe–Fe pairs at 3.06 Å, none at 4.07 Å and none at 5.72 Å (1.1 to 2.9 μB on Co)", "energy_meV_per_magnetic_atom": 607}, {"order": "Co opposed to Fe (2.5 μB on Co)", "energy_meV_per_magnetic_atom": 873}]}, "structure": {"cell": {"a": 7.372, "b": 8.444, "c": 5.729}, "sites": [["Bi", "4g", 0.151, 0.3335, 0], ["Co", "4e", 0, 0, 0.2508], ["Fe", "4h", 0.1207, 0.6483, 0.5], ["O", "4f", 0, 0.5, 0.2758], ["O", "4g", 0.1552, 0.0627, 0], ["O", "4h", 0.1433, 0.0756, 0.5], ["O", "8i", 0.1156, 0.8016, 0.2461]], "relaxed_in": "r²SCAN+U (U = 2.3 eV on Co and 2.5 eV on Fe)", "starting_structure": "a guess, made by putting other elements into another crystal's structure, and relaxing or resizing it with learned potentials"}, "ground_state": {"method": "r²SCAN+U", "program": "dft", "energy_above_hull_meV_per_atom": 29}, "notes_on_the_results": {"notes": ["By their coarse meshes of k-points, the list's energies can be several meV off.", "Spins are opposed in all of the Fe–Fe pairs at 3.07 Å and in none at 4.07 Å.", "This is the lowest state found from 53 collinear starts. The list's distances and energies, per Fe, are from rougher runs with fewer k-points, on the structure relaxed from parallel spins. With the two compared states relaxed and with the full k-points, this state lies 13.0 meV per Fe below parallel spins. The list leaves out further states, from −5.0 up.", "The electrons with a U may settle in several states, and this is the lowest that a search found in this cell. A run that starts from free atoms' orbitals, with high parallel spins, ends instead in another metallic state. That lies 126 meV per atom above the lowest state that a search of the orbitals finds, with both on a starting guess that a learned potential had relaxed and DFT hadn't.", "The crystal comes out as a metal with its U, which suits insulators: a U favours moments, and an order of charges or orbitals that would open a gap can be missed."]}}